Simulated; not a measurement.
{"property": "binding of a point defect to a dislocation", "host": "ZnO", "host_structure": "wurtzite", "dislocation": "threading edge (a-type) dislocation", "burgers_vector": "1/3⟨11-20⟩, 3.24 Å long", "line": "[0001]", "glide_plane": "{1-100}", "form": "8 ring (rings as seen along the line)", "defect": "Cu in place of Zn", "series": ["Substitutes for Zn, and its vacancy, at the threading edge (a-type) dislocation (8 ring) in ZnO, by defect", "Cu in place of Zn at the dislocations of ZnO, by dislocation"], "definition": "The defect's energy in the perfect crystal less that at its best place found at the core, each over the same cell without it, so that a positive value means attraction. The defect is defined by the atoms added and removed, and may take any shape. The main value has the Fermi level at the middle of each method's own gap, and on each side the charge that HSE06 makes stable there, among those found. The cores' own bands keep their filling.", "cell": "A periodic cell of 680 atoms, 10.4 Å long along the line, has two straight dislocations of opposite sign. Each lies 18 Å from the nearest other, and the cell was strained to cancel its mean stress, except along the line. One dislocation takes the defect.", "method": "Plane-wave PAW DFT in our DFT code, at 0 K, with no vibrations or spin–orbit coupling. Every run has a cutoff of 330 eV (the middle of its fade, and below the program's default for many elements) and Gaussian smearing of 0.01 eV. r²SCAN relaxed the structures, at its own lattice. The values in HSE06 and a dielectric-dependent r²SCAN hybrid (23.0% exact exchange, which is 1/ε∞ in r²SCAN) are single points on those. Each supercell's energy follows our DFT code's search for lower electronic states, magnetic ones included. The reference is a perfect supercell of 672 atoms with the same length along the line. Forces are under 0.02 eV/Å, at the k-point (¼, ¼, ¼). Charged cells have Kumagai and Oba's correction, with r²SCAN's static permittivity (a mean of 9.1), and the two cells are aligned by the potential at the atoms farthest from the cores. A charge counts only where our own test finds its carriers bound to the defect, and not spread through the cell or along a core. A carrier that only a hybrid's own relaxation would trap is missed.", "search": "At the core the learned potential PET-MAD made 62 relaxations, from unlike sites and from random leaps. At each charge of the main search another learned potential relaxed 42 starts. DFT relaxed 20 structures: the lowest of those and some sites picked for their strain or bonding, and at other charges its own lowest and some with a bond opened. The perfect crystal was searched likewise, with 6 in DFT.", "known_errors": "This kind of calculation missed its small check against measurements. In Si, r²SCAN binds neutral O 44% and neutral B 90% more strongly than measured, and neutral Au 53% more weakly, though measurements average over sites. A weaker check of sites, mostly against images of nitride alloys, passed with 9 of 10: in eight cases in GaN, AlN and diamond (four from one experiment) r²SCAN puts the solute on the observed side of the core, as its size alone would, and in GaN it picks the dislocation that gathers more Al, but not the one that gathers more Mg. Binding energies in other hosts, and the charge levels, are unchecked. In 15 repeats, a cell with 1.8 times the atoms changed r²SCAN's binding by 0.025 eV (3%) on average, and by up to 0.08 eV (20%) for a charged dopant in GaAs. In 5, a longer line changed it by 0.016 eV (1%) on average. In 29 random cases, two searches from different seeds, one twice as wide and neither with exchanges of atoms, gave main values within 0.05 eV in 25. For a vacancy and an interstitial in SiC they differed by 0.6 and 0.7 eV (19 and 66%). In 6 cases the energy at some charge differed by over 0.1 eV, so the other charges and the levels are less sure. On 67 bindings in 14 semiconductors, r²SCAN in VASP differed by 0.024 eV (2%) on average, and at most by 0.18 eV (43%), for Cu in InP. That leaves out five in which VASP ended in another spin state, and those in which it gave no value. In 58 tests of r²SCAN, PBEsol and RPBE on small cells, these settings gave forces within 0.5% of those at 600 eV with the default cores.", "charge": {"at_the_core": 0, "in_the_perfect_crystal": 0}, "binding_energy_eV": {"r²SCAN": 0.87, "HSE06": 0.71, "dielectric-dependent r²SCAN hybrid": 0.66}, "agreement": "All find attraction. They span 0.21 eV, or 28% of their mean size.", "by_charge": {"+3": {"r²SCAN at the core": "leaves holes in a band", "r²SCAN in the perfect crystal": "leaves holes in a band"}, "+1": {"r²SCAN at the core": "4 O at 1.87–1.91 Å, 2.0 μB, but not stable while the clean core is neutral, so the core itself may hold these carriers", "r²SCAN in the perfect crystal": "4 O at 1.92–1.95 Å, 2.0 μB"}, "0": {"r²SCAN at the core": "3 O at 1.83–1.87 Å, 1.0 μB", "r²SCAN in the perfect crystal": "4 O at 1.89–2.01 Å, 1.0 μB", "binding_eV": {"r²SCAN": 0.87, "HSE06": 0.71}}, "−1": {"r²SCAN at the core": "3 O at 1.89–2.04 Å, 0.0 μB, and metastable, as freeing carriers to a band gains 0.22 eV", "r²SCAN in the perfect crystal": "4 O at 1.97–2.06 Å, 0.0 μB, and metastable, as freeing carriers to a band gains 0.26 eV"}}, "charge_levels": {"about": "Transitions between the charges that count, in eV above the perfect crystal's valence edge, so with no shallow, hydrogen-like ones. HSE06 has only the charges that r²SCAN makes stable in or near its gap, at the core or in the crystal. The core's are given only within the window in which the clean core stays neutral, as judged by the clean array's bands and by opening or forming a bond to trap two carriers, with like trials of one.", "r²SCAN": {"crystal's_gap": 1.26, "in_the_perfect_crystal": {"+1/0": 0.09}, "window": [0.18, 1.19], "at_the_core": "none found", "binding_eV_with_the_Fermi_level_at_the_window's_ends": [0.87, 0.87]}, "HSE06": {"crystal's_gap": 2.54, "in_the_perfect_crystal": {"+1/0": 0.07}, "window": [0.21, 2.45], "at_the_core": "none found", "binding_eV_with_the_Fermi_level_at_the_window's_ends": [0.71, 0.71]}}, "by_place": {"about": "r²SCAN's binding at each unlike place that it relaxed, with the charge −1 there and in the perfect crystal. It leaves out 4 where the defect didn't hold that charge or the other dislocation changed, which may be lower.", "columns": ["x from the core's middle (Å)", "y", "the clean site's volume (% over the crystal's)", "nearest atoms", "binding (eV)"], "rows": [[-0.2, -0.6, 4.4, "3 O at 1.89–2.04 Å", 0.91], [3.8, 2.5, 1.9, "3 O at 1.89–2.36 Å", 0.78], [-0.2, 2.2, 6.0, "4 O + 1 Zn at 2.01–2.47 Å", 0.59], [13.5, 3.0, 0.4, "4 O at 1.98–2.10 Å", 0.11, "between the dislocations"]]}, "structures_in_r²SCAN": {"about": "Of the main states. Atoms are given in Å from the guest, with z along the line, and at the core y normal to {1-100}. The crystal's nearest neighbours are 1.97 Å apart. A Löwdin charge depends on its basis, and suits only a comparison of the two places.", "clean_core": {"period_ang": 5.21, "in_5.21_ang_of_line": {"rings_of_3_4_5_or_7_atoms": {}, "atoms_without_their_four_usual_neighbours": {"O bonded to 3 Zn": 1, "Zn bonded to 3 O": 1}}, "shortest_and_longest_bonds_ang": {"Zn–O": [1.86, 2.1]}, "least_and_greatest_bond_angle_deg": [86, 135]}, "at_the_core": {"ang_from_the_core's_middle": 0.7, "side": "the extra half-plane's (compressed)", "clean_site's_Voronoi_volume_percent_over_the_crystal's": 4.4, "clean_site's_neighbours": {"O": 3}, "electron's_potential_energy_at_the_clean_site_over_the_far_atoms'_eV": -0.79, "nearest_atoms": "3 O at 1.83–1.87 Å", "ang_off_its_site": 0.26, "host_atoms_that_moved_over_0.3_bonds": 0, "Lowdin_charge_e": 1.06, "moment_added_to_the_cell_muB": 1.0, "guest's_Hirshfeld_moment_muB": 0.56, "atoms": ["Cu 0.00 0.00 0.00", "O 0.06 0.52 1.75", "O -1.39 -0.67 -1.04", "O 1.40 -0.70 -1.02", "Zn -1.44 -0.63 2.27", "Zn -2.65 0.71 -0.38", "Zn 2.66 0.68 -0.38", "Zn 1.51 -0.68 2.27", "Zn -1.49 -2.51 -0.36", "Zn 1.52 -2.53 -0.36", "O 1.83 2.41 -0.99", "Zn -0.02 3.17 -0.37", "O -2.70 0.69 1.58", "O -1.87 2.45 -0.99", "O 2.74 0.66 1.58", "O -1.47 -2.44 1.59", "O 1.51 -2.49 1.59", "Zn -1.40 -0.59 -2.98", "Zn 1.44 -0.63 -2.97"]}, "in_the_perfect_crystal": {"nearest_atoms": "4 O at 1.89–2.01 Å", "ang_off_its_site": 0.03, "host_atoms_that_moved_over_0.3_bonds": 0, "Lowdin_charge_e": 1.22, "moment_added_to_the_cell_muB": 1.0, "guest's_Hirshfeld_moment_muB": 0.7, "relaxation_volume_from_the_cell's_pressure_ang3": -0.3, "atoms": ["Cu 0.00 0.00 0.00", "O 1.56 -0.90 -0.60", "O -0.01 1.90 -0.63", "O -1.65 -0.94 -0.63", "O -0.01 0.01 2.01", "Zn 1.57 -0.91 -2.60", "Zn 1.57 -2.78 0.03", "Zn 3.20 0.03 0.03", "Zn -1.65 -0.92 -2.60", "Zn -0.03 1.89 -2.60", "Zn 1.59 -0.92 2.63", "Zn -1.63 -0.92 2.61", "Zn -0.02 1.88 2.61", "O -0.03 0.02 -3.23", "Zn -1.65 -2.79 0.02", "Zn 1.59 2.82 0.02", "Zn -1.63 2.81 0.01", "Zn -3.25 0.01 0.01"]}}, "run_times": ["r²SCAN relaxation of the host alone in the dipole's cell, with a search for lower electronic states, in our DFT code (680 atoms): 58 s on one H100.", "a search of a defect's sites and shapes, with the learned potential PET-MAD, 2 runs (672 to 680 atoms): 244 to 331 s each on 16 vCPUs (AMD EPYC, Intel Xeon).", "r²SCAN relaxation of the defect in the dipole's cell, with a search for lower electronic states, in our DFT code, 20 runs (680 atoms): 58 to 634 s each on one H100.", "relaxations with a learned potential, and not DFT, 8 runs (672 to 680 atoms): 4 to 25 s each on one shared H100.", "r²SCAN relaxation of the host after the guest has left, in the dipole's cell, with a search for lower electronic states, in our DFT code, 2 runs (680 atoms): 44 to 45 s each on one H100.", "HSE06 single point of the defect in the dipole's cell, with a search for lower electronic states, in our DFT code, 3 runs (680 atoms): 107 to 207 s each on one H100.", "HSE06 single point of the host alone in the dipole's cell, with a search for lower electronic states, in our DFT code (680 atoms): 89 s on one H100.", "r²SCAN relaxation of carriers that the clean core traps, in the dipole's cell, with a search for lower electronic states, in our DFT code, 9 runs (680 atoms): 41 to 124 s each on one H100.", "dielectric-dependent r²SCAN hybrid single point of the defect in the dipole's cell, with a search for lower electronic states, in our DFT code (680 atoms): 276 s on one H100.", "dielectric-dependent r²SCAN hybrid single point of the host alone in the dipole's cell, with a search for lower electronic states, in our DFT code (680 atoms): 114 s on one H100.", "r²SCAN relaxation of the host alone in the perfect supercell, with a search for lower electronic states, in our DFT code (672 atoms): 620 s on 32 vCPUs (AMD EPYC).", "r²SCAN relaxation of the defect in the perfect supercell, with a search for lower electronic states, in our DFT code, 6 runs (672 atoms): 94 to 407 s each on one H100.", "HSE06 single point of the defect in the perfect supercell, with a search for lower electronic states, in our DFT code, 3 runs (672 atoms): 230 to 317 s each on one H100.", "HSE06 single point of the host alone in the perfect supercell, with a search for lower electronic states, in our DFT code (672 atoms): 86 s on one H200.", "dielectric-dependent r²SCAN hybrid single point of the defect in the perfect supercell, with a search for lower electronic states, in our DFT code (672 atoms): 448 s on one H100.", "dielectric-dependent r²SCAN hybrid single point of the host alone in the perfect supercell, with a search for lower electronic states, in our DFT code (672 atoms): 106 s on one H200."]}